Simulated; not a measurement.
{"formula": "Na6TlCl8", "space_group": "Fm-3m", "property": "orbital make-up of the electronic states", "method": {"name": "r²SCAN+rVV10, with Löwdin's projections of the states", "program": "our DFT code", "known_error": "In our tests on 61 crystals, our DFT code and VASP agreed within 0.05 eV on a centre and 1 point on a share nine times in ten, but another choice of orbitals often changes a share by 10 to 60% of itself, and typically moves a centre by 0.1 eV, or by 0.3 for an early metal's d and 0.7 for a metal's p."}, "notes": ["Our DFT code projects the states on free atoms' orbitals, made orthogonal by Löwdin's method, and our own script averages over energy, so counts and shares are approximate.", "A shell's centre is the mean energy of the middle 80% of its filled states, over all its element's atoms, and its marks are the means around their 10% and 90% points. Its count includes its share of the bonds, so a formally empty shell has one too.", "Energies are from the valence-band top, and states are counted down to −17 eV. A shell may have gaps between its marks, so its centre is a mean and needn't be a level. Weight in a distant band can pull a mark far out, and the centre too.", "The shares of the highest filled and the lowest empty state are means over any states that are degenerate with them. Those within 0.3 eV can differ, since a flatter band nearby can outweigh that state.", "The rest of the states lies in shells that aren't named, such as most elements' outer s, or in no orbital, as between the atoms. Most metals' empty p shells aren't projected on, so their neighbours' counts and shares take in part of that weight.", "These states are calculated without spin–orbit coupling, which would split Tl 6p.", "The remaining notes are on the crystal's structure and ground state.", "r²SCAN+rVV10 can choose the wrong magnetic order, or give one to a crystal that really has none."], "caution": "The crystal's structure or ground state is in some doubt; see the notes after the results.", "structure": {"cell": {"a": 11.194}, "sites": [["Na", "24d", 0, 0.25, 0.25], ["Tl", "4a", 0, 0, 0], ["Cl", "8c", 0.25, 0.25, 0.25], ["Cl", "24e", 0.2515, 0, 0]], "relaxed_in": "r²SCAN+rVV10", "starting_structure": "a calculated one from the Alexandria database"}, "values": {"filled_shells": {"Tl 6s": {"electrons_per_atom": 1.5, "centre_eV": -4.88, "lower_mark_eV": -7.5, "upper_mark_eV": -0.1}, "Tl 6p": {"electrons_per_atom": 1.2, "centre_eV": null, "lower_mark_eV": null, "upper_mark_eV": -3.2}, "Cl 3p": {"electrons_per_atom": 5.7, "centre_eV": -3.05, "lower_mark_eV": -4.0, "upper_mark_eV": -2.4}}, "shares_within_0.3_eV_of_the_valence_band_top_percent": {"Cl 3p": 57, "Tl 6s": 40, "the rest": 3}, "shares_within_0.3_eV_of_the_conduction_band_bottom_percent": {"Cl 3p": 55, "Tl 6s": 42, "the rest": 3}, "shares_of_the_highest_filled_state_percent": {"Cl 3p": 59, "Tl 6s": 39, "the rest": 2}, "shares_of_the_lowest_empty_state_percent": {"Cl 3p": 53, "Tl 6s": 42, "the rest": 5}}, "ground_state": {"method": "r²SCAN+rVV10", "program": "our DFT code", "energy_above_hull_meV_per_atom": 45, "magnetic_order": "antiferromagnetic"}, "notes_on_the_results": {"notes": ["Part of Tl 6p lies far down, among the s bands, which pull its lower mark down to −15.3 eV, and can pull its centre too, which comes out at −6.70 eV, so neither is given as a value.", "The remaining notes are on the crystal's structure and ground state.", "In r²SCAN+rVV10, a gap as narrow as this crystal's is often half the real one, or less.", "By the formula's charges, its Tl has a partly filled s shell, so in the real crystal those ions may split into two valences, and have no moments. In our tests the lowest forms of BaBiO₃, SrBiO₃ and BiO₂ had two Bi sites and no moments."]}, "run_times": {"this_property": ["Our DFT code, r²SCAN+rVV10 single point with density of states (30 atoms, 48 k-points, 245-point k-mesh for the density of states, spin-polarised): 74 s on 16 vCPUs (Intel Xeon)."]}}